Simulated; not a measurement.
{"formula": "Cs5LiAs2", "space_group": "P6_3/mmc", "property": "orbital make-up of the electronic states", "method": {"name": "r²SCAN+rVV10, with Löwdin's projections of the states", "program": "our DFT code", "known_error": "In our tests on 61 crystals, our DFT code and VASP agreed within 0.05 eV on a centre and 1 point on a share nine times in ten, but another choice of orbitals often changes a share by 10 to 60% of itself, and typically moves a centre by 0.1 eV, or by 0.3 for an early metal's d and 0.7 for a metal's p."}, "notes": ["Our DFT code projects the states on free atoms' orbitals, made orthogonal by Löwdin's method, and our own script averages over energy, so counts and shares are approximate.", "A shell's centre is the mean energy of the middle 80% of its filled states, over all its element's atoms, and its marks are the means around their 10% and 90% points. Its count includes its share of the bonds, so a formally empty shell has one too.", "Energies are from the valence-band top, and states are counted down to −17 eV. A shell may have gaps between its marks, so its centre is a mean and needn't be a level. Weight in a distant band can pull a mark far out, and the centre too.", "The shares of the highest filled and the lowest empty state are means over any states that are degenerate with them. Those within 0.3 eV can differ, since a flatter band nearby can outweigh that state.", "The empty d shell of Cs isn't projected on, so the other atoms' shares take in part of that weight.", "These states are calculated without spin–orbit coupling, which would split Cs 5p."], "caution": "Some of these results are doubtful; see the notes after them.", "values": {"filled_shells": {"Cs 5p": {"electrons_per_atom": 5.9, "centre_eV": -10.01, "lower_mark_eV": -10.6, "upper_mark_eV": -9.4}, "As 4s": {"electrons_per_atom": 1.8, "centre_eV": -8.57, "lower_mark_eV": -10.0, "upper_mark_eV": -8.4}, "As 4p": {"electrons_per_atom": 4.8, "centre_eV": -0.58, "lower_mark_eV": -1.0, "upper_mark_eV": -0.2}}, "shares_within_0.3_eV_of_the_valence_band_top_percent": {"As 4p": 86, "the rest": 14}, "shares_within_0.3_eV_of_the_conduction_band_bottom_percent": {"As 4s": 12, "As 4p": 8, "the rest": 80}, "shares_of_the_highest_filled_state_percent": {"As 4p": 84, "the rest": 16}, "shares_of_the_lowest_empty_state_percent": {"As 4s": 14, "the rest": 86}}, "structure": {"cell": {"a": 6.248, "c": 20.104}, "sites": [["Cs", "2c", "1/3", "2/3", 0.25], ["Cs", "4e", 0, 0, 0.1382], ["Cs", "4f", "1/3", "2/3", 0.052], ["Li", "2d", "1/3", "2/3", 0.75], ["As", "4f", "1/3", "2/3", 0.6289]], "relaxed_in": "r²SCAN+rVV10", "starting_structure": "a calculated one, made by putting other elements into a structure from the Materials Project or the Crystallography Open Database and relaxing it with the learned potential PET-OMat"}, "ground_state": {"method": "r²SCAN+rVV10", "program": "our DFT code", "energy_above_hull_meV_per_atom": 10, "magnetic_order": "none"}, "notes_on_the_results": {"notes": ["The highest energy at which Cs 5p holds most of the states is −9.39 eV, and the next band begins 0.55 eV above that.", "The rest of the states lies in shells that aren't named, such as most elements' outer s, or in no orbital, as between the atoms. At the conduction-band bottom it is so large that the named shells are a poor description. Most metals' empty p shells aren't projected on, so their neighbours' counts and shares take in part of that weight.", "The remaining notes are on the crystal's structure and ground state.", "In r²SCAN+rVV10, a gap as narrow as this crystal's is often half the real one, or less."]}, "run_times": {"this_property": ["Our DFT code, r²SCAN+rVV10 single point with density of states (16 atoms, 108 k-points, 300-point k-mesh for the density of states): 33 s on 16 vCPUs (Intel Xeon)."]}}